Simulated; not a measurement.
{"formula": "Y3RuIn3Sn2", "space_group": "P-62m", "property": "Bader charges", "method": {"name": "r²SCAN, with Bader's analysis of the density", "program": "our DFT code", "known_error": "In our tests on over 100 crystals, our DFT code's and VASP's mean charges of an element differed by 0.01 e in the median, and by about 0.3 e at most, in perchlorates, where our DFT code's match a calculation with all the electrons."}, "notes": ["A Bader charge is not an oxidation state: in a salt it's usually smaller, and in an alloy it also counts how the atoms share the space.", "Our own script averages the atoms' charges, and gives any maximum of the density on a bond between two like atoms of a non-metal or metalloid to those atoms.", "Electrons between the atoms, as in an electride, count as an atom's unless the density has a maximum there.", "The values leave out spin–orbit coupling."], "values": {"mean_charges_e": {"Y": 1.61, "Ru": -1.39, "In": -0.13, "Sn": -1.52}, "mean_basin_volumes_Å3": {"Y": 17.4, "Ru": 24.6, "In": 23.9, "Sn": 35.0}}, "structure": {"cell": {"a": 7.553, "c": 4.423}, "sites": [["Y", "3f", 0.3893, 0, 0], ["Ru", "1a", 0, 0, 0], ["In", "3g", 0.7678, 0, 0.5], ["Sn", "2d", "1/3", "2/3", 0.5]], "relaxed_in": "r²SCAN", "starting_structure": "a calculated one from the Alexandria database"}, "ground_state": {"method": "r²SCAN", "program": "our DFT code", "energy_above_hull_meV_per_atom": 0, "magnetic_order": "none"}, "run_times": {"this_property": ["Our DFT code, r²SCAN single point with Bader charges (9 atoms, 539 k-points): 34 s on 4 vCPUs (AMD EPYC)."]}}